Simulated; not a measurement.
{"formula": "C7H5IO", "space_group": "P2_12_12_1", "property": "electric field gradients and quadrupole couplings", "method": {"name": "r²SCAN+rVV10", "program": "dft", "known_error": "In our tests on 74 crystals, 83 quadrupole couplings of various elements lay typically 10% from the measured ones, and within 25% four times in five, though small ones can be far off."}, "notes": ["The gradients are for atoms at rest. Vzz is the tensor's principal value of largest size. A coupling is the size of eQVzz/h, for the isotope's tabulated quadrupole moment Q (Stone, IAEA, INDC(NDS)-0833, 2021). A site's number counts its element's sites in the structure's order.", "Spin–orbit coupling is left out, which can move the gradients at and beside I. In our tests it moved some heavy elements' by next to nothing, and Bi's in Bi₂Se₃ by over half.", "Our tests had no ²H. Where water or a CH₃, NH₃ or NH₄ group turns, a measured coupling is an average, and can be far smaller.", "The remaining notes are on the crystal's structure and ground state.", "In a crystal of molecules, the gap in r²SCAN+rVV10 was typically 35 to 45% narrower than by G₀W₀ in our tests."], "values": {"sites": {"C1": {"Vzz_1e21_V_per_m2": 3.56, "asymmetry": 0.1}, "C2": {"Vzz_1e21_V_per_m2": -3.07, "asymmetry": 0.01}, "C3": {"Vzz_1e21_V_per_m2": 2.04, "asymmetry": 0.18}, "C4": {"Vzz_1e21_V_per_m2": 3.15, "asymmetry": 0.03}, "C5": {"Vzz_1e21_V_per_m2": 2.65, "asymmetry": 0.21}, "C6": {"Vzz_1e21_V_per_m2": 3.45, "asymmetry": 0.2}, "C7": {"Vzz_1e21_V_per_m2": 5.15, "asymmetry": 0.19}, "H1": {"Vzz_1e21_V_per_m2": 2.82, "asymmetry": 0.05, "isotope": "2H", "quadrupole_coupling_size_MHz": 0.195, "highest_NQR_line_MHz": 0.149}, "H2": {"Vzz_1e21_V_per_m2": 2.44, "asymmetry": 0.04, "isotope": "2H", "quadrupole_coupling_size_MHz": 0.169, "highest_NQR_line_MHz": 0.129}, "H3": {"Vzz_1e21_V_per_m2": 2.83, "asymmetry": 0.04, "isotope": "2H", "quadrupole_coupling_size_MHz": 0.195, "highest_NQR_line_MHz": 0.148}, "H4": {"Vzz_1e21_V_per_m2": 2.86, "asymmetry": 0.06, "isotope": "2H", "quadrupole_coupling_size_MHz": 0.197, "highest_NQR_line_MHz": 0.151}, "H5": {"Vzz_1e21_V_per_m2": 2.85, "asymmetry": 0.07, "isotope": "2H", "quadrupole_coupling_size_MHz": 0.197, "highest_NQR_line_MHz": 0.151}, "O": {"Vzz_1e21_V_per_m2": -17.6, "asymmetry": 0.31, "isotope": "17O", "quadrupole_coupling_size_MHz": 10.9, "highest_NQR_line_MHz": 3.2}, "I": {"Vzz_1e21_V_per_m2": 111, "asymmetry": 0.14, "Vzz_axis": "towards a neighbouring C", "isotope": "127I", "quadrupole_coupling_size_MHz": 1847, "highest_NQR_line_MHz": 552}}}, "structure": {"cell": {"a": 4.031, "b": 11.206, "c": 14.6}, "sites": [["C", "4a", 0.0468, 0.0382, 0.4006], ["C", "4a", 0.0562, 0.0589, 0.5645], ["C", "4a", 0.1352, 0.455, 0.9264], ["C", "4a", 0.1407, 0.4345, 0.0917], ["C", "4a", 0.1444, 0.1008, 0.4784], ["C", "4a", 0.2324, 0.3942, 0.0058], ["C", "4a", 0.238, 0.4067, 0.8374], ["H", "4a", 0.1193, 0.0719, 0.3338], ["H", "4a", 0.1184, 0.4471, 0.7767], ["H", "4a", 0.1178, 0.6855, 0.4976], ["H", "4a", 0.2147, 0.3852, 0.1521], ["H", "4a", 0.2086, 0.8188, 0.9714], ["O", "4a", 0.0606, 0.6738, 0.3285], ["I", "4a", 0.2179, 0.1602, 0.6777]], "relaxed_in": "r²SCAN+rVV10", "starting_structure": "a measured one from the Crystallography Open Database"}, "ground_state": {"method": "r²SCAN+rVV10", "program": "dft", "energy_above_hull_meV_per_atom": 252, "magnetic_order": "none"}, "notes_on_the_results": {"notes": ["Among the atoms of I, Vzz lies along 4 different directions.", "By Löwdin's projections, I's p orbital along the axis of Vzz holds 1.08 electrons, and the two across it 1.93 each on average. These counts move charge from anions to cations, so they compare only between sites with like neighbours, and to about 0.03 electron. In our tests such counts followed large changes of a gradient, but not always those of about 10%.", "The remaining notes are on the crystal's structure and ground state.", "Its volume ends 6% smaller than in the measured structure from which it began. The calculation leaves out thermal and zero-point expansion."]}, "run_times": {"this_property": ["r²SCAN+rVV10 single point with electric field gradients (56 atoms, 56 k-points): 23 s on 16 vCPUs (Intel Xeon).", "r²SCAN+rVV10 single point (56 atoms, 56 k-points): 64 s on 16 vCPUs (Intel Xeon).", "Together these used 23 vCPU-minutes."]}}